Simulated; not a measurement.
{"material": "amorphous SiO₂/largely crystalline HfO₂ with an oxide layer of 50% Ba and 50% In, at 3.6×10¹⁴ cations/cm²", "family": "thinner and thicker dipole layers between amorphous silica and largely crystalline hafnia", "design": {"dopant": "Ba", "codopant": "In", "share": 50, "cations": 4}, "added_cations_1e14_per_cm2": {"Ba": 1.81, "In": 1.81}, "method": "Learned potentials made this structure. NEP89 quenched the two films, and PET-MAD relaxed them, and then, with every mass set to 25 u, melted the middle of the stack at 5000 K, held it at 3200 K for 4.5 ps, cooled it to 1400 K in 9 ps and then to 100 K, and relaxed it. r²SCAN at 500 eV (PAW, Γ point, dipole correction) then relaxed it for up to 12 steps, towards 0.12 eV/Å. Atoms tagged 0 stayed where the potentials put them, and those tagged 2 moved as one body. The undoped stacks' and crystalline oxides' values were calculated beforehand in the DFT code, with the same PAW files. A threshold shift is the vacuum step of a blank, which is the same stack with a layer of HfO₂, less this stack's. The blank's layer has as many cations as this one. What HSE06 adds to the blank is taken from a blank with eight. No cell was tested for whether bonds still join the silica to the hafnia.", "check_against_measurements": "At this dose the method failed its check. With La, Al and Y, mean shifts from the blank were 0.165 V off, where predicting no shift gives 0.166, though the three came out in the measured order. From the stack with no layer, which wasn't the check's zero, they were 0.05 V off. The measured values were interpolated or scaled from other doses, and the other elements and quantities are unchecked at this one. No measured shift was compared for Ba. No measured shift was compared for In.", "limits": "There is no silicon channel, gate metal or fixed charge, and the layer was put at the interface by hand. The potentials have no explicit long-range electrostatics. PET-MAD's energies favour large dipoles more than r²SCAN's do, so it probably exaggerates differences between layers. The slab's free faces can set its gap. The melt's height is fixed by an assumed volume for each oxide, which the added thickness mostly repeats.", "note": "This is one small glass. Its step scatters from glass to glass by 0.6 to 1.2 V, depending on the layer, so only the mean of many is a prediction. A state's shares are as the DFT code divides it among the atoms, and another division would give other shares.", "zero_of_the_shifts": "The blank only adds HfO₂ to HfO₂, which should shift nothing, yet its vacuum step lies 0.21 ± 0.05 V from that of the stack with no layer, for an unknown cause. So the zero of these shifts is unsure by about that much, and those from the blank were mostly more negative than the measured ones.", "threshold_shift_of_all_cells_V": {"mean": -0.468, "standard_error": 0.082, "cells": 128, "mean_from_the_stack_with_no_layer": -0.255}, "r2SCAN": {"vacuum_step_hafnia_less_silica_eV": -1.337, "slab_gap_eV": 4.0, "highest_filled_state_shares": {"Si": 0.01, "O": 0.94, "Hf": 0.05, "Ba": 0.0, "In": 0.0}, "lowest_empty_state_shares": {"Si": 0.02, "O": 0.57, "Hf": 0.22, "Ba": 0.01, "In": 0.18}, "threshold_shift_V": -0.001, "largest_force_left_eV_per_angstrom": 0.118, "dopants": {"Ba": {"effective_coordination_number": 6.85, "oxygen_bond_angstrom": 2.842, "share_of_its_oxygens_on_Si": 0.57, "share_of_its_oxygens_on_Hf": 0.57}, "In": {"effective_coordination_number": 4.91, "oxygen_bond_angstrom": 2.13, "share_of_its_oxygens_on_Si": 0.5, "share_of_its_oxygens_on_Hf": 0.6}}, "Si_O_Si_bridges": 43, "oxygens_on_one_Si": 10, "O_O_bonds": 0}, "structure_from_the_learned_potentials": {"cell_angstrom": [10.5, 10.5, 28.0], "elements": "Si O O O O Si Si O O O Si O Si O O Si Si O Si Si O O O O O O O Si O O Si O O O O O O O Si O Si Si O O Si O Si O O O O Si O O O O Si O O O Si O O Si O O Si O O Si Si Si O O O O Hf O O Hf Hf O O O O O Hf O O O O O Hf O O O Hf O O O O O O Hf O O Hf Hf Hf O O O O O Hf O O Hf Hf Hf O O Hf O O Hf O O O O Hf Hf O O Hf O Hf O Hf Hf O Hf Hf O Ba O O In O In O O Ba", "tags": "111110100100100011010101010011010011110010011010100100100001111001011011112111211211121112121122212211112122121221111112222221212122112222122222111111111", "positions_angstrom": [[9.671, 4.185, 11.514], [6.724, 8.696, 12.296], [1.958, 8.846, 11.327], [9.302, 9.053, 12.396], [8.407, 4.23, 12.557], [1.683, 9.349, 5.916], [9.245, 6.667, 9.623], [3.358, 4.165, 8.511], [4.925, 0.256, 5.673], [8.34, 7.64, 10.523], [9.61, 0.079, 6.1], [5.833, 0.377, 8.14], [4.188, 1.45, 11.253], [0.012, 7.313, 8.792], [5.95, 8.423, 5.344], [5.747, 9.278, 8.41], [8.302, 1.97, 10.04], [2.972, 4.35, 13.176], [7.364, 8.308, 6.188], [5.524, 10.246, 15.417], [2.105, 6.207, 7.759], [0.526, 4.188, 12.396], [8.967, 1.576, 5.922], [8.493, 0.92, 13.097], [4.511, 8.769, 7.464], [5.602, 8.662, 9.864], [7.072, 8.589, 7.771], [4.584, 9.181, 5.87], [8.805, 0.438, 10.475], [2.792, 0.826, 11.878], [1.116, 0.447, 8.221], [4.708, 2.535, 12.288], [8.209, 4.13, 6.612], [3.106, 8.949, 5.192], [8.295, 6.756, 13.112], [2.149, 6.534, 12.3], [5.167, 0.138, 11.335], [7.418, 2.389, 15.009], [8.014, 2.541, 6.844], [8.266, 6.064, 8.512], [8.167, 7.972, 12.094], [0.682, 6.831, 7.387], [0.907, 7.991, 6.309], [0.396, 0.451, 12.186], [5.438, 9.06, 11.404], [1.533, 2.036, 8.206], [9.328, 0.106, 11.971], [8.243, 2.182, 8.416], [1.99, 4.78, 10.414], [2.145, 10.183, 7.227], [6.48, 2.259, 6.436], [1.609, 10.41, 11.28], [10.131, 0.107, 7.657], [10.202, 5.732, 6.731], [7.002, 2.283, 10.897], [7.892, 6.78, 6.019], [8.597, 5.654, 6.962], [3.987, 2.076, 7.246], [8.492, 9.428, 5.78], [9.768, 5.531, 10.622], [1.963, 4.893, 12.076], [3.298, 6.828, 9.887], [9.552, 2.911, 10.553], [5.31, 1.259, 6.877], [0.48, 10.253, 5.222], [3.725, 1.916, 9.784], [3.064, 2.584, 8.444], [1.234, 0.055, 9.743], [4.284, 8.067, 12.019], [2.675, 5.5, 9.079], [2.895, 7.55, 11.294], [8.356, 5.292, 13.828], [5.175, 0.437, 16.929], [8.599, 4.608, 17.194], [1.975, 9.378, 20.994], [10.314, 9.954, 15.387], [8.998, 0.962, 15.12], [5.576, 5.325, 17.166], [8.973, 9.378, 20.992], [3.655, 9.318, 17.551], [1.971, 6.538, 18.322], [3.725, 9.052, 22.806], [3.674, 5.294, 19.115], [0.32, 5.575, 19.298], [10.299, 2.37, 15.362], [1.97, 1.405, 20.792], [10.427, 4.174, 16.357], [0.176, 0.356, 19.079], [8.89, 0.56, 17.191], [5.474, 4.126, 20.992], [1.913, 3.355, 16.949], [8.975, 4.13, 20.996], [5.395, 6.606, 18.706], [6.954, 5.121, 14.643], [3.723, 1.359, 22.747], [0.223, 6.611, 22.757], [3.725, 10.491, 21.276], [2.94, 5.895, 16.66], [7.224, 6.61, 22.752], [1.975, 4.13, 20.991], [9.226, 8.228, 17.89], [7.17, 0.239, 19.167], [3.888, 0.033, 19.161], [5.392, 1.418, 18.689], [0.226, 3.8, 22.806], [7.264, 5.851, 19.173], [5.474, 7.906, 22.382], [0.223, 10.493, 21.277], [6.796, 3.856, 16.263], [7.222, 3.8, 22.808], [4.389, 9.041, 15.575], [0.223, 9.054, 22.806], [8.972, 1.406, 20.796], [10.401, 2.847, 18.32], [3.758, 4.183, 17.305], [6.994, 2.634, 18.11], [3.735, 2.594, 18.658], [8.796, 1.777, 18.756], [9.156, 6.234, 18.435], [8.973, 7.906, 22.383], [8.975, 6.657, 20.798], [3.725, 6.61, 22.754], [5.473, 2.654, 22.382], [5.471, 1.405, 20.796], [0.223, 1.36, 22.749], [1.736, 1.86, 18.529], [7.222, 9.051, 22.807], [3.628, 7.754, 18.783], [5.472, 6.653, 20.799], [5.803, 8.332, 17.83], [8.974, 2.655, 22.382], [1.973, 7.907, 22.386], [0.302, 6.055, 17.035], [9.645, 5.061, 14.734], [0.224, 5.245, 21.283], [5.475, 9.376, 20.99], [3.725, 5.244, 21.281], [7.224, 1.359, 22.753], [0.238, 9.704, 17.258], [7.224, 5.242, 21.28], [1.972, 6.657, 20.801], [1.974, 2.655, 22.378], [7.225, 10.493, 21.279], [3.724, 3.801, 22.806], [4.324, 6.367, 14.435], [2.035, 0.416, 17.188], [1.716, 8.386, 17.441], [7.504, 9.372, 17.537], [4.841, 3.269, 15.917], [6.592, 2.001, 12.982], [5.253, 0.681, 14.161], [7.12, 9.87, 15.526], [2.842, 2.057, 14.37]]}, "structure_after_r2SCAN": {"cell_angstrom": [10.5, 10.5, 28.0], "elements": "Si O O O O Si Si O O O Si O Si O O Si Si O Si Si O O O O O O O Si O O Si O O O O O O O Si O Si Si O O Si O Si O O O O Si O O O O Si O O O Si O O Si O O Si O O Si Si Si O O O O Hf O O Hf Hf O O O O O Hf O O O O O Hf O O O Hf O O O O O O Hf O O Hf Hf Hf O O O O O Hf O O Hf Hf Hf O O Hf O O Hf O O O O Hf Hf O O Hf O Hf O Hf Hf O Hf Hf O Ba O O In O In O O Ba", "tags": "111110100100100011010101010011010011110010011010100100100001111001011011112111211211121112121122212211112122121221111112222221212122112222122222111111111", "positions_angstrom": [[9.634, 4.236, 11.505], [6.67, 8.728, 12.27], [1.849, 8.858, 11.364], [9.236, 9.152, 12.383], [8.353, 4.29, 12.53], [1.683, 9.349, 5.916], [9.229, 6.705, 9.615], [3.358, 4.165, 8.511], [4.925, 0.256, 5.673], [8.337, 7.733, 10.467], [9.61, 0.079, 6.1], [5.833, 0.377, 8.14], [4.134, 1.471, 11.248], [0.012, 7.313, 8.792], [5.95, 8.423, 5.344], [5.747, 9.278, 8.41], [8.256, 2.021, 10.03], [2.926, 4.409, 13.194], [7.364, 8.308, 6.188], [5.453, 10.404, 15.336], [2.105, 6.207, 7.759], [0.495, 4.2, 12.377], [8.967, 1.576, 5.922], [8.428, 1.04, 13.039], [4.511, 8.769, 7.464], [5.572, 8.679, 9.862], [7.072, 8.589, 7.771], [4.584, 9.181, 5.87], [8.753, 0.494, 10.456], [2.762, 0.818, 11.889], [1.116, 0.447, 8.221], [4.625, 2.624, 12.214], [8.209, 4.13, 6.612], [3.106, 8.949, 5.192], [8.277, 6.835, 13.027], [2.095, 6.557, 12.276], [5.14, 0.182, 11.322], [7.33, 2.566, 14.945], [8.014, 2.541, 6.844], [8.266, 6.064, 8.512], [8.133, 8.057, 12.036], [0.682, 6.831, 7.387], [0.907, 7.991, 6.309], [0.347, 0.538, 12.157], [5.385, 9.105, 11.39], [1.533, 2.036, 8.206], [9.279, 0.195, 11.952], [8.243, 2.182, 8.416], [1.984, 4.783, 10.412], [2.145, 10.183, 7.227], [6.48, 2.259, 6.436], [1.556, 10.435, 11.285], [10.131, 0.107, 7.657], [10.202, 5.732, 6.731], [6.939, 2.353, 10.849], [7.892, 6.78, 6.019], [8.597, 5.654, 6.962], [3.987, 2.076, 7.246], [8.492, 9.428, 5.78], [9.751, 5.597, 10.644], [1.927, 4.918, 12.07], [3.255, 6.853, 9.886], [9.498, 2.969, 10.542], [5.31, 1.259, 6.877], [0.48, 10.253, 5.222], [3.683, 1.884, 9.769], [3.064, 2.584, 8.444], [1.226, 0.042, 9.737], [4.206, 8.138, 11.993], [2.675, 5.5, 9.079], [2.821, 7.589, 11.278], [8.296, 5.397, 13.757], [5.078, 0.624, 16.825], [8.523, 4.762, 17.116], [1.869, 9.625, 20.879], [10.246, 10.161, 15.288], [8.926, 1.158, 15.043], [5.475, 5.552, 17.024], [8.867, 9.625, 20.878], [3.545, 9.532, 17.437], [1.867, 6.756, 18.2], [3.619, 9.299, 22.692], [3.581, 5.518, 19.001], [0.216, 5.787, 19.179], [10.217, 2.559, 15.298], [1.865, 1.652, 20.678], [10.369, 4.364, 16.289], [0.09, 0.578, 18.976], [8.805, 0.778, 17.102], [5.368, 4.373, 20.878], [1.834, 3.539, 16.855], [8.869, 4.377, 20.881], [5.302, 6.822, 18.59], [6.886, 5.275, 14.56], [3.618, 1.606, 22.632], [0.117, 6.858, 22.642], [3.62, 10.738, 21.161], [2.809, 6.07, 16.548], [7.118, 6.857, 22.637], [1.869, 4.376, 20.876], [9.148, 8.446, 17.795], [7.076, 0.469, 19.059], [3.776, 0.257, 19.046], [5.289, 1.628, 18.576], [0.121, 4.047, 22.691], [7.163, 6.059, 19.058], [5.368, 8.152, 22.268], [0.117, 10.74, 21.162], [6.703, 4.04, 16.192], [7.117, 4.047, 22.693], [4.31, 9.209, 15.494], [0.117, 9.3, 22.691], [8.866, 1.653, 20.681], [10.332, 3.054, 18.236], [3.663, 4.384, 17.215], [6.887, 2.848, 18.025], [3.646, 2.816, 18.573], [8.706, 2.018, 18.652], [9.061, 6.445, 18.312], [8.867, 8.153, 22.268], [8.869, 6.904, 20.684], [3.62, 6.856, 22.64], [5.368, 2.901, 22.267], [5.366, 1.652, 20.681], [0.118, 1.606, 22.634], [1.657, 2.053, 18.434], [7.116, 9.298, 22.692], [3.532, 7.962, 18.645], [5.366, 6.9, 20.684], [5.731, 8.546, 17.759], [8.868, 2.901, 22.267], [1.867, 8.154, 22.272], [0.179, 6.279, 16.922], [9.589, 5.205, 14.657], [0.118, 5.492, 21.169], [5.369, 9.623, 20.876], [3.619, 5.49, 21.166], [7.119, 1.606, 22.638], [0.142, 9.911, 17.156], [7.119, 5.489, 21.166], [1.867, 6.904, 20.687], [1.868, 2.902, 22.264], [7.119, 10.74, 21.164], [3.618, 4.048, 22.692], [4.274, 6.481, 14.37], [1.946, 0.626, 17.071], [1.608, 8.596, 17.341], [7.426, 9.583, 17.46], [4.761, 3.419, 15.871], [6.521, 2.145, 12.925], [5.19, 0.824, 14.072], [7.046, 10.04, 15.45], [2.748, 2.138, 14.357]]}, "run_times": ["melt and quench of 2 cells with the learned potential PET-MAD, 64 runs (153 atoms): 2,117 to 4,718 s each on 4 vCPUs (AMD EPYC, Intel Xeon).", "r²SCAN relaxation, 128 runs (153 atoms): 93 to 873 s each on 16 vCPUs (AMD EPYC, Intel Xeon).", "HSE06 single point, 4 runs (153 atoms): 339 to 853 s each on 16 vCPUs (AMD EPYC, Intel Xeon)."]}